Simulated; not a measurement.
{"formula": "LuNi2B2C", "space_group": "I4/mmm", "property": "the elastic constants, and the bulk, shear and Young's moduli", "method": {"name": "small strains, starting from the crystal as relaxed in PBE", "program": "our DFT code", "run_in": "PBE", "as_run": ["Our DFT code strained the relaxed crystal, in PBE."], "in_general": "The cell is strained slightly along each independent direction, its atoms are relaxed, and the elastic constants are read from the stresses, in the ground state's own method and magnetic order. The moduli are Hill's means for a dense polycrystal at 0 K. They say how a perfect crystal gives at first, and nothing of when it yields or breaks. Our DFT code, VASP or ABINIT gives the forces and stresses, and our own scripts fit the constants to them. Outside our DFT code they also relax the atoms, and they correct VASP's stress for its cutoff."}, "notes": ["Our DFT code strained the relaxed crystal, in PBE."], "structure": {"cell": {"a": 3.47, "c": 10.558}, "sites": [["Lu", "2a", 0, 0, 0], ["Ni", "4d", 0, 0.5, 0.25], ["B", "4e", 0, 0, 0.3587], ["C", "2b", 0, 0, 0.5]], "relaxed_in": "PBE", "starting_structure": "a calculated one from the Materials Project"}, "values": {"bulk_modulus_in_GPa": 191, "shear_modulus_in_GPa": 75, "Young's_modulus_in_GPa": 200}, "notes_on_the_results": {"notes": ["Elastic constants in GPa (atoms relaxed under strains of about 2%, x along a and y in the plane of a and b): C₁₁ = 278, C₁₂ = 158, C₁₃ = 133, C₃₃ = 310, C₄₄ = 56.3, C₆₆ = 140.", "A polycrystal, by Hill's mean: bulk modulus 191 GPa, shear modulus 75.3 GPa, Young's modulus 200 GPa, Poisson's ratio 0.33."]}, "run_times": {"this_calculation": ["Our DFT code, PBE relaxation in a fixed cell for the elastic constants, 4 runs (6 atoms, 20×20×20 k-mesh): from 43 s (4 steps) to 3.3 min (5 steps) on 16 vCPUs, summing to 6.1 min."]}}